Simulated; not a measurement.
{"material": "amorphous Ta₅₃La₂₁Si₁₈Ti₈ oxide", "nominal_atomic_percent": {"La": 6.65, "O": 68.35, "Si": 5.7, "Ta": 16.77, "Ti": 2.53}, "how_its_cells_were_made": "The learned potential PET-MAD-S 1.6 cooled 6 melts of about 100 atoms (starting temperature 4000 to 4400 K) at 88 to 96 K/ps, with its pressure corrected to DFT's, to 45% of their starting temperature, and then to 300 K in a few ps. VASP, in r²SCAN+rVV10 without spin, then relaxed each glass's atoms and volume at 0 K. Springs kept the hot anions from pairing. So fast a quench leaves more disorder than a real glass has, and the composition may really crystallise or unmix.", "cells": 5, "density": {"method": "The volume that VASP's r²SCAN+rVV10 gave after the learned potential's quench.", "known_error": "It was 4% from the measured density (root mean square) in 45 oxide glasses and dense films.", "g_per_cm3": 6.29}, "thermal_conductivity": {"method": "Calculated by the harmonic theory of Allen and Feldman, in r²SCAN+rVV10 without spin, by our plane-wave PAW DFT code. That relaxed each cell's atoms again at its volume, to 0.003 eV/Å, and found its force constants by perturbation theory, at 500 eV and Γ. They were interpolated to 4×4×4 wavevectors, with the long-ranged forces of the Born charges. A mode's diffusivity sums its couplings to the others by the heat flux, and we gave that sum's delta function a Gaussian's standard deviation of 1.1 meV, which is four spacings of the lower half of the modes. The modes have Bose–Einstein statistics, and the structure is frozen at every temperature. Anharmonicity, the long free paths of sound waves, any electrons' heat and a film's interfaces are left out.", "known_error": "It usually reads low, and it failed its check on films. For about 55 bulk oxide glasses at room temperature, it gave a median 0.8 of the measured value, and 0.65 to 1.1 for eight in ten. About a quarter of those were measured as diffusivities, which we multiplied by our own heat capacities. For 19 oxide and nitride films the median was 0.8 too, but that range was 0.5 to 1.6, and it predicted the changes between one laboratory's films no better than assuming none. In–Zn and In–Ga–Zn oxides read 0.45 to 0.75, and no oxide of Hf or Zr could be checked. Other temperatures are nearly unchecked, and the cold values can be much lower still, as Si₃N₄'s was at 100 K.", "numerical_tests": "In tests on three to fourteen oxide cells each, other k-points, a higher cutoff or HSE06 moved the value at 300 K by under 2%. Twice the atoms moved Al₂O₃'s by 2%, and SiO₂'s by −1 ± 8%. VASP's force constants, with our own sum, agreed within 3% in two cells.", "cautions": ["Some of these results are doubtful; see the notes after them."], "at_300_k_w_per_m_k": 0.633, "its_standard_error_over_the_cells": 0.02, "by_cell_at_300_k_w_per_m_k": {"1": 0.665, "2": 0.624, "3": 0.577, "4": 0.653, "5": 0.646}, "thermal_diffusivity_at_300_k_mm2_per_s": 0.298, "by_temperature_w_per_m_k": {"100 K": 0.335, "150 K": 0.446, "200 K": 0.528, "250 K": 0.588, "300 K": 0.633, "400 K": 0.693, "500 K": 0.728, "600 K": 0.75}, "notes_on_the_results": {"cautions": ["In cell 1, some interpolated modes away from Γ are imaginary, and are left out."]}}, "minimum_thermal_conductivity": {"method": "Cahill and Pohl's formula, for comparison, with the speeds of sound from Voigt's averages of VASP's r²SCAN+rVV10 elastic constants. For those a learned potential proposed how the ions follow a strain.", "known_error": "For about 75 oxides and nitrides, the value at 300 K was a median 1.0 times the measured one, and 0.7 to 1.6 for eight in ten. Such cells' Young's moduli average about a fifth under the measured ones, so the speeds are probably a tenth low.", "longitudinal_and_transverse_speeds_km_per_s": [4.05, 2.18], "at_300_k_w_per_m_k": 0.74, "at_high_temperature_w_per_m_k": 0.8}, "thermodynamics": {"method": "Our harmonic sums over the same r²SCAN+rVV10 modes of our DFT code, at constant volume.", "known_error": "They weren't checked against measurements. They leave out anharmonicity, expansion, the glass transition and the configurational entropy.", "heat_capacity_j_per_g_k": {"100 K": 0.148, "150 K": 0.215, "200 K": 0.267, "250 K": 0.307, "300 K": 0.337, "400 K": 0.379, "500 K": 0.404, "600 K": 0.42}, "vibrational_entropy_at_300_k_j_per_k_and_mole_of_atoms": 20.2, "zero_point_energy_mev_per_atom": 74.1}, "vibrations": {"method": "Our sums over the same harmonic r²SCAN+rVV10 modes and Allen–Feldman diffusivities of our DFT code, with the cells pooled. A participation ratio is 1 where all atoms share a mode's energy equally.", "known_error": "They weren't checked against measurements. In four cells of various glasses, VASP's wavenumbers agreed within about 5 cm⁻¹ (root mean square). So small a cell describes the lowest band poorly, and overstates a localised mode's participation ratio.", "columns": ["per cent of the modes", "their mean diffusivity in mm²/s", "per cent of the conductivity at 300 K", "their mean participation ratio at Γ", "per cent of the infrared intensity at Γ, by the Born charges of every cell"], "by_wavenumber_per_cm": {"0 to 100": [11.4, 0.486, 25.2, 0.22, 1.1], "100 to 200": [17.3, 0.318, 24.4, 0.34, 5.4], "200 to 300": [15.9, 0.267, 17.3, 0.39, 11.0], "300 to 400": [13.7, 0.266, 13.4, 0.35, 13.4], "400 to 500": [10.9, 0.207, 7.2, 0.27, 11.1], "500 to 600": [7.9, 0.176, 3.7, 0.19, 14.5], "600 to 700": [6.8, 0.256, 3.8, 0.18, 15.7], "700 to 800": [4.6, 0.328, 2.7, 0.18, 8.7], "800 to 900": [4.9, 0.224, 1.5, 0.15, 9.2], "900 to 1000": [4.5, 0.141, 0.7, 0.12, 6.1], "1000 to 1100": [2.2, 0.105, 0.2, 0.07, 3.5], "1100 to 1200": [0.1, 0.106, 0.0, 0.03, 0.5]}}, "dielectric_response": {"method": "Perturbation theory in r²SCAN+rVV10 by our DFT code, on a shifted 2×2×2 mesh, with the ions' part from the harmonic modes at Γ. One soft mode can dominate that part in a cell, so these are medians over every cell.", "known_error": "These weren't themselves checked against measurements. In 356 oxide cells both constants were a median 2% above those of a method in VASP, whose static constant erred by about 25% against measured oxides. That one was 1.6 to 1.8 times too high for five of nine films with much La or Zr, and only 0.4 to 0.6 of the four highest measured constants, those of Nb₂O₅, SrTa₂O₆, LaLuO₃ and a bismuth borate.", "electronic_dielectric_constant": 3.94, "static_dielectric_constant": 18.8, "mean_born_charges_e": {"La": 4.36, "O": -2.31, "Si": 3.72, "Ta": 5.76, "Ti": 4.46}}, "notes_on_the_results": {"remarks": ["One melt gave no relaxation. The relaxation stalled."]}, "run_times": ["r²SCAN+rVV10 relaxation, perturbation theory with a field and Allen–Feldman sums in our DFT code, 5 runs (101 atoms): 452 to 738 s each on 16 vCPUs (AMD EPYC)."]}